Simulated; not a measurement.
{"formula": "Sr2Rh4InGe3", "space_group": "P-4m2", "property": "plasma frequency and Fermi velocity", "method": {"name": "r²SCAN", "program": "The DFT code and BoltzTraP2 26.3.1", "known_error": "In our tests on 28 metals, its plasma frequencies missed the measured ones by 13% in the median and were mostly too high, most of all in the magnets Fe and FeSn, at 1.7 and 2.6 times the measured."}, "notes": ["BoltzTraP2 interpolated the bands from 115 irreducible k-points. The sums over the Fermi surface are at 300 K, without spin–orbit coupling. The plasma frequency is Drude's, unscreened. All electrons are taken to have one mean free path λ, which isn't calculated. Correlations that make electrons heavier are left out."], "values": {"plasma_frequency_eV": 3.75, "rms_fermi_velocity_1e5_m_per_s": 4.71, "resistivity_times_mean_free_path_1e-16_ohm_m2": 17.6, "lowest_plasma_frequency_eV": 2.99, "highest_plasma_frequency_eV": 4.08, "resistivity_times_mean_free_path_along_best_axis_1e-16_ohm_m2": 14.4, "resistivity_times_mean_free_path_along_worst_axis_1e-16_ohm_m2": 31.6}, "structure": {"cell": {"a": 4.311, "c": 10.455}, "sites": [["Sr", "2g", 0, 0.5, 0.2439], ["Rh", "1a", 0, 0, 0], ["Rh", "1b", 0.5, 0.5, 0], ["Rh", "2g", 0, 0.5, 0.6425], ["In", "1c", 0.5, 0.5, 0.5], ["Ge", "1d", 0, 0, 0.5], ["Ge", "2g", 0, 0.5, 0.8807]], "relaxed_in": "r²SCAN", "starting_structure": "a calculated one from the Alexandria database"}, "ground_state": {"method": "r²SCAN", "program": "dft", "energy_above_hull_meV_per_atom": 69, "magnetic_order": "none"}, "notes_on_the_results": {"notes": ["The plasma frequency is 4.08 eV in the ab plane and 2.99 along c, with a root mean square of 3.75. On their own k-mesh, these sums have 0.47 states per eV and atom at the Fermi level.", "The resistivity times λ is 14.4 × 10⁻¹⁶ Ω m² in the ab plane and 31.6 along c, with a harmonic mean of 17.6."]}, "run_times": {"this_property": ["r²SCAN single point with band energies (10 atoms, 256 k-points, bands at 50 k-points): 35 s on 4 vCPUs (AMD EPYC).", "r²SCAN single point with band energies, 2 runs (10 atoms, 256 k-points): 16 s (bands at 115 k-points) and 39 s (bands at 320 k-points) on 16 vCPUs (AMD EPYC).", "BoltzTraP2, band interpolation and Boltzmann transport, 2 runs (10 atoms, 11 bands): 4 s (50 irreducible k-points) and 5 s (115 irreducible k-points) on 4 vCPUs (Intel Xeon).", "Together these used 18 vCPU-minutes."]}}